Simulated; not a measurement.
{"formula": "YBiO3", "space_group": "R3c", "property": "second-order optical susceptibility", "method": {"name": "r²SCAN perturbation theory to third order, for the electrons at low frequency with the ions held", "program": "The DFT code, with our own scripts for the figures over directions", "known_error": "In our tests on 17 crystals with gaps over 1.5 eV in r²SCAN, a main entry was typically 15% from the one measured with infrared light and at worst 3 times it, in NaNO₂, and small entries were far rougher."}, "notes": ["The response has local fields but no excitons, and keeps r²SCAN's own gap, which is about 3.9 eV on its k-mesh, though a mesh can miss the band edges.", "d is half of χ⁽²⁾, in Voigt's notation with x along a and z along c. Symmetry, and Kleinman's at low frequency, gives the entries that aren't listed, and all change sign in the inverted crystal.", "A powder's d is Kurtz and Perry's root mean square over orientations, which ignores phase matching. The largest d is a size, without its sign.", "Where a cation has a lone pair, as Pb, Bi and Sn can, r²SCAN can greatly overstate the polar distortion, as it did in PbTiO₃ and Sn₂P₂S₆.", "The tests that give the known error had no compound of Bi.", "The values leave out spin–orbit coupling.", "The remaining notes are on the crystal's structure and ground state.", "With spin–orbit coupling a gap in r²SCAN is usually too narrow, so it needn't be nearer the real one than the gap without."], "caution": "The crystal's structure or ground state is in some doubt; see the notes after the results.", "values": {"powder_d_pm_per_V": 9.32, "largest_d_with_pump_and_harmonic_polarised_alike_pm_per_V": 12.4, "light_polarised_for_that_d": "at θ = 54° from z and φ = −30° from x", "d_pm_per_V": {"d31": 7.94, "d33": 6.25, "d22": 3.76}, "refractive_indices_for_light_polarised": {"across c": 2.219, "along c": 2.184}, "miller_ratio_pm_per_V": 0.16}, "structure": {"cell": {"a": 6.055, "c": 15.025}, "sites": [["Y", "6a", 0, 0, 0], ["Bi", "6a", 0, 0, 0.2119], ["O", "18b", 0.0464, 0.2907, 0.1118]], "relaxed_in": "r²SCAN", "starting_structure": "a calculated one from the Materials Project"}, "ground_state": {"method": "r²SCAN", "program": "dft", "energy_above_hull_meV_per_atom": 65, "magnetic_order": "none"}, "notes_on_the_results": {"notes": ["Miller's ratio is the powder's d over the cube of the mean linear susceptibility. The run bounds its own numerical error at 0.08 pm/V in an entry of d.", "The remaining notes are on the crystal's structure and ground state.", "Another structure of this formula, one built by analogy in space group C2/c, lies 14 meV per atom below the crystal.", "Without spin–orbit coupling, a wide gap in r²SCAN of an oxide of Bi is typically within about 10% of the measured edge of absorption."]}, "run_times": {"this_property": ["r²SCAN DFPT Raman tensors and χ⁽²⁾ with their ground state (10 atoms, 3×3×3 k-mesh, 4×4×4 k-mesh for the density and further k-points of its own for the field's response): 23 s on 16 vCPUs (AMD EPYC)."]}}